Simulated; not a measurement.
{"formula": "Sr2FeCrAsO3", "space_group": "P4/nmm", "property": "magnetic ordering temperature, exchange couplings and magnons", "method": {"name": "r²SCAN fit to collinear orders' energies, with a classical Monte Carlo", "program": "The DFT code and UppASD 6.0.2", "known_error": "On insulators in our tests, it came within a quarter of the measured ordering temperature for 8 of 17, and was mostly too high."}, "notes": ["These values belong to the calculated collinear order, which may well not be the real one, and another order would have others.", "The couplings are from the energies of collinear orders, with the relaxed crystal held. 17 runs were made, in cells of up to 32 atoms. The k-meshes have 36 to 72 points. The order's distortion, which is averaged out of the structure, is left out of these runs too. It lowers the calculated order, so the model can understate that order's stability and its ordering temperature.", "The Curie–Weiss temperature is much rougher than an ordering temperature, and can have the wrong sign where couplings compete.", "With the same couplings, quantum spins S would have mean-field and Curie–Weiss temperatures (S + 1)/S times as large as these classical ones.", "For Cr, Mn, Fe and Ni, r²SCAN's couplings are about 1.2 to 2.2 times too strong (judging by Alaei et al., arXiv:2504.15764). Classical spins order too low, which partly hides that in the temperature.", "The remaining notes are on the crystal's structure and ground state.", "In square sheets of Fe in tetrahedra, r²SCAN gives moments that are too large, and often a gap. Real crystals with such sheets are mostly metals, with smaller moments or, as in FeSe and LiFeAs, no magnetic order.", "r²SCAN can choose the wrong magnetic order, or give one to a crystal that really has none."], "caution": "Some of these results are doubtful; see the notes after them.", "structure": {"origin_choice": 2, "cell": {"a": 3.931, "c": 15.805}, "sites": [["Sr", "2c", 0.25, 0.25, 0.1967], ["Sr", "2c", 0.25, 0.25, 0.415], ["Fe", "2a", 0.75, 0.25, 0], ["Cr", "2c", 0.25, 0.25, 0.6885], ["As", "2c", 0.25, 0.25, 0.9088], ["O", "2c", 0.25, 0.25, 0.5695], ["O", "4f", 0.75, 0.25, 0.2967]], "relaxed_in": "r²SCAN", "starting_structure": "a calculated one from the Materials Project"}, "values": {"neel_temperature_K": null}, "measured": ["The measured magnetic order of its Cr atoms is antiferromagnetic, down to 1.8 K, by magnetic susceptibility, on a polycrystal (Tegel et al., arXiv:0904.0479, 2009).", "A real order can be non-collinear, or repeat over a longer distance than any of the few arrangements that are calculated."], "ground_state": {"method": "r²SCAN", "program": "dft", "energy_above_hull_meV_per_atom": 0, "magnetic_order": "antiferromagnetic"}, "notes_on_the_results": {"notes": ["None of the figures below is given as a value, since r²SCAN gives its sheets of Fe a gap and moments that are probably false, and with those it orders FeTe at ten times its measured temperature.", "They are fitted to E = −Σ J e·e over pairs of unit vectors, so a positive J favours parallel spins. There are 7 couplings, out to 6.6 Å, which take in those of longer bonds. Of the couplings, 3 are too small to tell from none, and taken as none. The fit has no separate term for one bond within that reach. The fit misses the energies by 0.92 meV per spin, where those energies span 160 meV per spin. The spins are Fe 3.3 and Cr 3.0 μB, by the orders' net moments.", "The chief couplings in meV, each with the first atom's number of such neighbours and how their spins lie: Fe–Fe −19.3 (4 at 2.78 Å, half opposed), −63.9 (4 at 3.93 Å, opposed), −2.6 (4 at 5.56 Å, parallel); Cr–Cr −5.8 (4 at 3.93 Å, opposed).", "All of one atom's couplings add up to: Fe +245, Cr +23.1 meV. In such a sum each counts as positive where it favours this order. In the model, parallel spins lie 159 meV per spin above this order, with the structure held.", "In the model this order is stable against every small turn, so no spiral, canting or other order lies lower.", "In a classical Monte Carlo (UppASD) it orders at 387 K, against 949 K in mean field. In one direction its order has next to no stiffness, since its layers or chains are hardly coupled or since couplings cancel, and a lone layer or chain of such spins never quite orders. So the Monte Carlo's figure is only an estimate: the temperature at which the order spreads across the finite sample that was simulated, or across one of its layers. Whether and where the real crystal orders would depend on its anisotropy and on quantum fluctuations, which are left out. The Curie–Weiss temperature is −761 K.", "Magnons, by UppASD's linear spin-wave theory without anisotropy: their band is 174 meV wide, and the lowest branch's long waves travel at up to 6.5 km/s. Another branch, with little or no gap, reaches 73 km/s, by the same theory in our own scripts. The second is taken as the magnons' speed.", "The remaining notes are on the crystal's structure and ground state.", "In its magnetic order, a distortion strains the crystal by up to 0.5%, which is averaged out in the structure that is given."]}, "run_times": {"this_property": ["r²SCAN single point, 12 runs (32 atoms, spin-polarised): from 21 s to 2.9 min (both of those: 36 k-points) on 16 vCPUs, summing to 19 min.", "r²SCAN single point, 5 runs (spin-polarised): from 27 s to 4.6 min (both of those: 16 atoms, 72 k-points) on 4 vCPUs (AMD EPYC), summing to 7.8 min.", "UppASD, classical Heisenberg Monte Carlo temperature scan with the model's ground state and spin waves (8 spins and 32 couplings per cell, supercells of some thousands of spins): 30 s on 16 vCPUs (Intel Xeon).", "Together these used 5.8 vCPU-hours."]}}